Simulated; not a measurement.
{"formula": "Sr3Pt2Sn4", "space_group": "C2/m", "property": "orbital make-up of the electronic states", "method": {"name": "r²SCAN, with Löwdin's projections of the states", "program": "our DFT code", "known_error": "In our tests on 61 crystals, our DFT code and VASP agreed within 0.05 eV on a centre and 1 point on a share nine times in ten, but another choice of orbitals often changes a share by 10 to 60% of itself, and typically moves a centre by 0.1 eV, or by 0.3 for an early metal's d and 0.7 for a metal's p."}, "notes": ["Our DFT code projects the states on free atoms' orbitals, made orthogonal by Löwdin's method, and our own script averages over energy, so counts and shares are approximate.", "A shell's centre is the mean energy of the middle 80% of its filled states, over all its element's atoms, and its marks are the means around their 10% and 90% points. Its count includes its share of the bonds, so a formally empty shell has one too.", "Energies are from the Fermi level, and states are counted down to −12 eV, or −17 for Sn 5s and Sn 5p. A shell may have gaps between its marks, so its centre is a mean and needn't be a level. Weight in a distant band can pull a mark far out, and the centre too.", "Densities of states are of both spins, and are converged to about 5%, except beside narrow peaks and in dips. Those at the Fermi level are averaged over about 0.1 eV, so beside a steep edge they take in its tail.", "The rest of the states lies in shells that aren't named, such as most elements' outer s, or in no orbital, as between the atoms. Most metals' empty p shells aren't projected on, so their neighbours' counts and shares take in part of that weight.", "The empty d shell of Sr is projected on for the shares, and not for the counts.", "The d shell of Sr is wide enough to take in part of the neighbours' states, so its weight at the Fermi level can be too high.", "These states are calculated without spin–orbit coupling, which would split Pt 5d and Sn 5p."], "values": {"filled_shells": {"Pt 5d": {"electrons_per_atom": 9.3, "centre_eV": -3.11, "lower_mark_eV": -4.1, "upper_mark_eV": -2.0}, "Sn 5s": {"electrons_per_atom": 1.6, "centre_eV": -7.72, "lower_mark_eV": -9.4, "upper_mark_eV": -3.2}, "Sn 5p": {"electrons_per_atom": 3.1, "centre_eV": -2.82, "lower_mark_eV": -5.7, "upper_mark_eV": -0.9}}, "states_at_the_fermi_level_per_eV_per_atom": 0.25, "mean_states_per_eV_per_atom_in_ranges_from_the_fermi_level": {"−1.5 to 0 eV": 0.38, "−0.3 to 0 eV": 0.21, "0 to 0.3 eV": 0.31, "0 to 1.5 eV": 0.51}, "shares_at_the_fermi_level_percent": {"Sn 5p": 41, "Sr 4d": 29, "Pt 5d": 10, "Sn 5s": 4, "the rest": 16}, "states_at_the_fermi_level_per_eV_per_atom_of_its_element": {"Sr 4d": 0.21, "Pt 5d": 0.11, "Sn 5s": 0.024, "Sn 5p": 0.23}}, "structure": {"cell": {"a": 11.646, "b": 4.748, "c": 9.403, "beta": 110.86}, "sites": [["Sr", "2a", 0, 0, 0], ["Sr", "4i", 0.3209, 0, 0.3724], ["Pt", "4i", 0.4016, 0, 0.7294], ["Sn", "4i", 0.0216, 0, 0.3477], ["Sn", "4i", 0.2587, 0, 0.9001]], "relaxed_in": "r²SCAN", "starting_structure": "a calculated one from the Alexandria database"}, "ground_state": {"method": "r²SCAN", "program": "our DFT code", "energy_above_hull_meV_per_atom": 39, "magnetic_order": "none"}, "notes_on_the_results": {"notes": ["Within 1.5 eV of the Fermi level the density of states, per eV and atom and averaged over about 0.1 eV, is highest (0.81) at the upper end of that range. Within 1.5 eV of the Fermi level it is lowest (0.15) at −0.30 eV.", "The remaining notes are on the crystal's structure and ground state.", "Another structure of this formula, one from Alexandria in space group C2/m too but with its atoms arranged differently, lies 14 meV per atom below the crystal."]}, "run_times": {"this_property": ["Our DFT code, r²SCAN single point with density of states, 2 runs (9 atoms, 256 k-points, 1,800-point k-mesh for the density of states): 40 to 55 s each on 16 vCPUs (AMD EPYC).", "Of these, the runs added for the analysis of the shells (methods run: r²SCAN) used 15 vCPU-minutes.", "Of these, the runs added for the analysis of the Fermi level (methods run: r²SCAN) used 11 vCPU-minutes.", "A calculation may also rest on runs that weren't added for it."]}}